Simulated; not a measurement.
{"formula": "Sc2SnSe4", "space_group": "Cmcm", "property": "orbital make-up of the electronic states", "method": {"name": "r²SCAN, with Löwdin's projections of the states", "program": "our DFT code", "known_error": "In our tests on 61 crystals, our DFT code and VASP agreed within 0.05 eV on a centre and 1 point on a share nine times in ten, but another choice of orbitals often changes a share by 10 to 60% of itself, and typically moves a centre by 0.1 eV, or by 0.3 for an early metal's d and 0.7 for a metal's p."}, "notes": ["Our DFT code projects the states on free atoms' orbitals, made orthogonal by Löwdin's method, and our own script averages over energy, so counts and shares are approximate.", "A shell's centre is the mean energy of the middle 80% of its filled states, over all its element's atoms, and its marks are the means around their 10% and 90% points. Its count includes its share of the bonds, so a formally empty shell has one too.", "Energies are from the valence-band top, and states are counted down to −17 eV. A shell may have gaps between its marks, so its centre is a mean and needn't be a level. Weight in a distant band can pull a mark far out, and the centre too.", "The shares of the highest filled and the lowest empty state are means over any states that are degenerate with them. Those within 0.3 eV can differ, since a flatter band nearby can outweigh that state.", "The rest of the states lies in shells that aren't named, such as most elements' outer s, or in no orbital, as between the atoms. Most metals' empty p shells aren't projected on, so their neighbours' counts and shares take in part of that weight.", "The d shell of Sc is wide enough to take in part of the neighbours' states, so its weight in the filled states can be too high.", "These states are calculated without spin–orbit coupling, which would split Se 4p and Sn 5p."], "caution": "The crystal's structure or ground state is in some doubt; see the notes after the results.", "structure": {"cell": {"a": 3.917, "b": 12.971, "c": 13.495}, "sites": [["Sc", "8f", 0, 0.3608, 0.0617], ["Sn", "4c", 0, 0.0912, 0.25], ["Se", "4a", 0, 0, 0], ["Se", "4c", 0, 0.4387, 0.25], ["Se", "8f", 0, 0.2678, 0.6141]], "relaxed_in": "r²SCAN", "starting_structure": "a calculated one from the Alexandria database"}, "values": {"filled_shells": {"Sc 3d": {"electrons_per_atom": 1.6, "centre_eV": null, "lower_mark_eV": null, "upper_mark_eV": -1.3}, "Sn 5s": {"electrons_per_atom": 1.9, "centre_eV": -5.77, "lower_mark_eV": -8.3, "upper_mark_eV": -0.9}, "Sn 5p": {"electrons_per_atom": 1.6, "centre_eV": null, "lower_mark_eV": null, "upper_mark_eV": -1.6}, "Se 4p": {"electrons_per_atom": 4.7, "centre_eV": -2.8, "lower_mark_eV": -4.6, "upper_mark_eV": -1.2}}, "shares_within_0.3_eV_of_the_valence_band_top_percent": {"Se 4p": 66, "Sn 5s": 18, "Sc 3d": 10, "Sn 5p": 3, "the rest": 3}, "shares_within_0.3_eV_of_the_conduction_band_bottom_percent": {"Sc 3d": 78, "Se 4p": 8, "Sn 5p": 6, "Sn 5s": 1, "the rest": 7}, "shares_of_the_highest_filled_state_percent": {"Se 4p": 67, "Sn 5s": 21, "Sc 3d": 9, "Sn 5p": 1, "the rest": 3}, "shares_of_the_lowest_empty_state_percent": {"Sc 3d": 79, "Sn 5p": 11, "Se 4p": 4, "the rest": 6}}, "ground_state": {"method": "r²SCAN", "program": "our DFT code", "energy_above_hull_meV_per_atom": 44, "magnetic_order": "none"}, "notes_on_the_results": {"notes": ["Part of Sc 3d lies far down, among the s bands, which pull its lower mark down to −8.8 eV, and can pull its centre too, which comes out at −2.93 eV, so neither is given as a value.", "Part of Sn 5p lies far down, among the s bands, which pull its lower mark down to −12.8 eV, and can pull its centre too, which comes out at −4.37 eV, so neither is given as a value.", "The remaining notes are on the crystal's structure and ground state.", "Another structure of this formula, one built by analogy in space group Pnma, lies 6 meV per atom below the crystal.", "At its size, the gap in r²SCAN is typically 20 to 40% too narrow, by our tests, and can be under half the real one."]}, "run_times": {"this_property": ["Our DFT code, r²SCAN single point with density of states (14 atoms, 192 k-points, 1,125-point k-mesh for the density of states): 46 s on 16 vCPUs (AMD EPYC)."]}}